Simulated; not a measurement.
{"formula": "Mg5Pt6Ge", "space_group": "Cmmm", "property": "relaxed structure and formation energy", "method": {"name": "r²SCAN", "program": "our DFT code", "known_error": "On alloys and other crystals with few anions or none in our tests, it missed measured formation enthalpies by 0.05 eV per atom and volumes by 1.5% on average. Its competing phases and elements may have used any of our builds. Put on one zero, their energies agreed within 0.13 meV per atom in nine of ten, but about one magnetic run in fifty ended in another state."}, "notes": ["A learned potential took the relaxation's first steps, and DFT finished it. No distortion of lower symmetry was looked for, except any that an order of spins or orbitals brings, so the crystal may be unstable against one.", "The values with spin–orbit coupling rest on a further run, with no atom moved. All the others leave it out. In our tests on six compounds, our DFT code and VASP differed by 0.01 eV per atom on average in the coupling's effect on the formation energy.", "The hull is built from a list of measured and predicted phases of these elements, in the same method. Most of those were relaxed by a learned potential and then loosely by DFT, which in a few left the potential's cell as it was.", "In our tests the cohesive energies of 22 transition metals missed by 0.4 eV per atom on average, and a compound carries its elements' errors in proportion.", "The states at the Fermi level are averaged over about 0.1 eV.", "A label such as Mg1 counts that element's sites, in the structure's order.", "The formation energy is relative to hcp Mg, fcc Pt and diamond Ge.", "Our list of phases has no other structure of this formula, so none was compared."], "structure": {"cell": {"a": 4.135, "b": 12.404, "c": 7.183}, "sites": [["Mg", "2a", 0, 0, 0], ["Mg", "4i", 0, 0.3331, 0], ["Mg", "4j", 0, 0.3322, 0.5], ["Pt", "4l", 0, 0.5, 0.2615], ["Pt", "8n", 0, 0.1649, 0.2559], ["Ge", "2d", 0, 0, 0.5]], "relaxed_in": "r²SCAN", "before_relaxation": {"source": "a calculated one from the Alexandria database", "space_group": "Cmmm", "cell": {"a": 4.165, "b": 12.575, "c": 7.226}, "sites": [["Mg", "2a", 0, 0, 0], ["Mg", "4i", 0, 0.334, 0], ["Mg", "4j", 0, 0.3319, 0.5], ["Pt", "4l", 0, 0.5, 0.2628], ["Pt", "8n", 0, 0.1652, 0.2539], ["Ge", "2d", 0, 0, 0.5]]}}, "values": {"formation_energy_eV_per_atom": -0.819, "energy_above_hull_meV_per_atom": 24, "cohesive_energy_eV_per_atom": 4.7, "band_gap_eV": 0.0, "states_at_fermi_level_per_eV_per_atom": 0.22, "unenhanced_sommerfeld_coefficient_mJ_per_K2_per_mol_of_atoms": 0.51, "density_g_per_cm3": 12.3, "volume_Å3_per_atom": 15.35, "magnetic_order": "none", "formation_energy_with_spin_orbit_eV_per_atom": -0.783, "band_gap_with_spin_orbit_eV": 0.0, "states_at_fermi_level_with_spin_orbit_per_eV_per_atom": 0.22, "dimensions_of_bonding": 3, "is_polar": false, "nearest_neighbours_Å": {"Pt–Ge": 2.69, "Mg–Pt": 2.7}, "neighbours": {"Mg1": "8 Pt (4 at 2.75 and 4 at 2.79 Å) and 4 Mg at 2.93 Å [cuboctahedron]", "Mg2": "8 Pt (4 at 2.77, 2 at 2.78 and 2 at 2.79 Å) and 4 Mg (2 at 2.92 and 2 at 2.93 Å) [cuboctahedron]", "Mg3": "8 Pt (2 at 2.70, 4 at 2.71 and 2 at 2.72 Å), 2 Mg at 2.90 Å and 2 Ge at 2.93 Å [cuboctahedron]", "Pt1": "2 Ge at 2.69 Å, 6 Mg (2 at 2.70 and 4 at 2.79 Å) and 4 Pt at 2.91 Å", "Pt2": "1 Ge at 2.69 Å, 7 Mg at 2.71 to 2.78 Å and 4 Pt (2 at 2.91 and 2 at 2.95 Å)", "Ge": "8 Pt at 2.69 Å and 4 Mg at 2.93 Å [cuboctahedron]"}, "lowest_mixture_of_other_formulas": [{"formula": "MgPt", "space_group": "P4/mmm", "share_of_atoms": 0.678, "formation_energy_eV_per_atom": -0.912, "structure_is_by_analogy": true}, {"formula": "Mg4Pt7Ge6", "space_group": "Im-3m", "share_of_atoms": 0.189, "formation_energy_eV_per_atom": -0.669, "structure_is_by_analogy": true}, {"formula": "Mg2Pt5Ge", "space_group": "Pbam", "share_of_atoms": 0.133, "formation_energy_eV_per_atom": -0.741, "structure_is_from": "Alexandria"}], "energy_above_that_mixture_meV_per_atom": 24}, "notes_on_the_results": {"notes": ["The relaxed crystal is itself among the listed phases, one from Alexandria.", "No lower state came from starting with parallel spins."]}, "run_times": {"relaxation_and_ground_state": ["The learned potential PET-MAD, first guess at the structure, which DFT may not use (12 atoms): 13 s on 4 vCPUs (Intel Xeon).", "Our DFT code, r²SCAN single point, 5 runs (12 atoms): from 11 s (162 k-points, light settings) to 27 s (480 k-points) on 4 vCPUs (AMD EPYC), summing to 92 s.", "Our DFT code, r²SCAN relaxation (12 atoms, 216 k-points, 6 steps): 12 s on 16 vCPUs (AMD EPYC).", "Our DFT code, r²SCAN single point with band energies (12 atoms, 240 k-points, bands at 208 k-points): 15 s on 16 vCPUs (AMD EPYC).", "Our DFT code, r²SCAN single point with density of states (12 atoms, 96 k-points, 768-point k-mesh for the density of states): 11 s on 16 vCPUs (AMD EPYC).", "Our DFT code, r²SCAN+SOC single point with density of states (12 atoms, 96 k-points, 768-point k-mesh for the density of states): 34 s on 16 vCPUs (AMD EPYC).", "Together these used 26 vCPU-minutes."]}}